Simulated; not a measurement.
{"material": "amorphous Al₇₀Ta₂₄Ti₆ oxide", "nominal_atomic_percent": {"Al": 25.27, "O": 63.9, "Ta": 8.66, "Ti": 2.17}, "how_its_cells_were_made": "The learned potential PET-MAD-S 1.6 cooled 6 melts of about 99 atoms (starting temperature 3800 to 4300 K) at 83 to 94 K/ps, with its pressure corrected to DFT's, to 45% of their starting temperature, and then to 300 K in a few ps. VASP, in r²SCAN+rVV10 without spin, then relaxed each glass's atoms and volume at 0 K. Springs kept the hot anions from pairing. So fast a quench leaves more disorder than a real glass has, and the composition may really crystallise or unmix.", "cell": "Number 4 of 6. One cell's values scatter about the glass's.", "atoms_in_the_cell": {"Al": 25, "O": 64, "Ta": 9, "Ti": 2}, "structure": {"method": "A learned potential's quench, last relaxed in r²SCAN+rVV10 by our DFT code.", "cubic_cell_side_angstrom": 10.392, "positions_angstrom": {"Al": [[2.31, 8.5, 6.87], [4.01, 5.83, 8.52], [5.15, 8.56, 5.25], [5.7, 4.28, 6.41], [8.57, 9.38, 2.21], [4.89, 6.28, 0.68], [7.36, 9.19, 6.88], [9.04, 2.09, 2.57], [5.65, 0.56, 0.09], [10.09, 7.3, 7.19], [9.35, 4.95, 2.97], [7.58, 6.38, 5.22], [6.23, 8.47, 9.83], [9.91, 5.88, 10.38], [4.2, 6.01, 3.39], [3.87, 2.97, 4.55], [1.0, 4.21, 8.15], [0.33, 2.76, 10.22], [4.4, 1.36, 2.36], [3.74, 8.77, 10.32], [7.49, 6.64, 2.06], [6.13, 3.92, 2.71], [1.73, 6.44, 1.98], [1.65, 3.37, 2.17], [5.46, 9.12, 2.59]], "O": [[5.84, 0.36, 1.84], [9.91, 4.19, 4.48], [8.37, 6.3, 3.65], [2.52, 10.09, 7.68], [8.49, 6.31, 6.77], [0.08, 4.43, 9.64], [7.17, 8.35, 2.27], [9.27, 6.87, 9.06], [4.65, 4.8, 10.0], [5.6, 9.91, 6.7], [4.95, 8.19, 1.1], [3.96, 4.15, 6.03], [3.4, 8.86, 5.48], [5.81, 9.89, 4.24], [2.16, 9.29, 0.31], [3.49, 1.63, 5.79], [1.45, 3.43, 6.32], [8.91, 3.06, 7.03], [6.72, 4.89, 5.2], [10.37, 10.29, 9.28], [6.02, 5.66, 2.07], [4.82, 7.62, 3.73], [3.43, 6.01, 1.78], [8.63, 0.67, 1.69], [2.66, 4.76, 8.23], [3.9, 1.18, 0.56], [9.18, 9.2, 3.83], [1.06, 2.43, 8.61], [7.97, 3.53, 2.69], [0.47, 1.05, 6.38], [5.36, 2.02, 4.04], [2.66, 5.87, 4.42], [4.69, 4.37, 3.7], [4.92, 9.68, 9.45], [2.24, 3.31, 0.48], [6.27, 2.6, 6.82], [1.1, 7.96, 8.26], [6.92, 8.12, 8.24], [5.65, 5.57, 7.68], [0.81, 8.29, 5.84], [7.85, 0.35, 5.73], [0.13, 2.57, 1.65], [6.65, 6.75, 10.24], [2.82, 2.53, 3.17], [0.82, 4.96, 2.42], [0.92, 6.82, 0.44], [9.5, 8.87, 0.78], [3.26, 6.85, 7.01], [7.19, 9.83, 10.35], [3.67, 2.23, 8.49], [7.67, 4.39, 8.96], [9.13, 8.86, 6.82], [5.12, 2.99, 1.57], [3.69, 10.09, 2.84], [6.73, 7.87, 5.67], [3.95, 7.16, 9.61], [1.66, 7.9, 2.87], [1.19, 10.3, 4.22], [8.99, 2.19, 9.9], [8.85, 5.73, 1.34], [0.62, 5.67, 6.98], [7.91, 0.62, 8.3], [6.07, 2.11, 9.63], [9.51, 1.58, 4.23]], "Ta": [[6.08, 0.9, 5.52], [4.03, 2.97, 10.22], [2.36, 1.47, 7.3], [10.07, 2.77, 5.64], [10.02, 9.89, 5.3], [0.63, 8.64, 9.99], [7.44, 6.19, 8.45], [2.4, 5.36, 6.16], [7.57, 2.46, 8.45]], "Ti": [[8.79, 0.28, 10.08], [2.48, 9.16, 3.82]]}}, "density": {"method": "The volume that VASP's r²SCAN+rVV10 gave after the learned potential's quench.", "known_error": "It was 4% from the measured density (root mean square) in 45 oxide glasses and dense films.", "g_per_cm3": 5.06}, "thermal_conductivity": {"method": "Calculated by the harmonic theory of Allen and Feldman, in r²SCAN+rVV10 without spin, by our plane-wave PAW DFT code. That relaxed the cell's atoms again at its volume, to 0.003 eV/Å, and found its force constants by perturbation theory, at 500 eV and Γ. They were interpolated to 4×4×4 wavevectors, with the long-ranged forces of the Born charges. A mode's diffusivity sums its couplings to the others by the heat flux, and we gave that sum's delta function a Gaussian's standard deviation of 1.4 meV, which is four spacings of the lower half of the modes. The modes have Bose–Einstein statistics, and the structure is frozen at every temperature. Anharmonicity, the long free paths of sound waves, any electrons' heat and a film's interfaces are left out.", "known_error": "It usually reads low, and it failed its check on films. For about 55 bulk oxide glasses at room temperature, it gave a median 0.8 of the measured value, and 0.65 to 1.1 for eight in ten. About a quarter of those were measured as diffusivities, which we multiplied by our own heat capacities. For 19 oxide and nitride films the median was 0.8 too, but that range was 0.5 to 1.6, and it predicted the changes between one laboratory's films no better than assuming none. In–Zn and In–Ga–Zn oxides read 0.45 to 0.75, and no oxide of Hf or Zr could be checked. Other temperatures are nearly unchecked, and the cold values can be much lower still, as Si₃N₄'s was at 100 K.", "at_300_k_w_per_m_k": 1.01, "along_x_y_and_z_at_300_k_w_per_m_k": [0.989, 1.04, 0.993], "by_temperature_w_per_m_k": {"100 K": 0.391, "150 K": 0.611, "200 K": 0.783, "250 K": 0.912, "300 K": 1.01, "400 K": 1.13, "500 K": 1.2, "600 K": 1.25}}, "dielectric_response": {"method": "Perturbation theory in r²SCAN+rVV10 by our DFT code, on a shifted 2×2×2 mesh, with the ions' part from the harmonic modes at Γ. One soft mode can dominate that part in a cell.", "known_error": "These weren't themselves checked against measurements. In 356 oxide cells both constants were a median 2% above those of a method in VASP, whose static constant erred by about 25% against measured oxides. That one was 1.6 to 1.8 times too high for five of nine films with much La or Zr, and only 0.4 to 0.6 of the four highest measured constants, those of Nb₂O₅, SrTa₂O₆, LaLuO₃ and a bismuth borate.", "electronic_dielectric_constant": 3.53, "static_dielectric_constant": 13.4, "mean_born_charges_e": {"Al": 3.03, "O": -2.09, "Ta": 5.58, "Ti": 4.04}}, "run_times": ["r²SCAN+rVV10 relaxation, perturbation theory with a field and Allen–Feldman sums in our DFT code (100 atoms): 433 s on 16 vCPUs (AMD EPYC)."]}